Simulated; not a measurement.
{"series": "Core levels after adsorption of oxidants on bare Al(111)", "what_changes": "the oxidant", "about": "These values are gathered from the members' own records, and the series may have further members that aren't given here. A pair of members is compared in the methods that have both. The methods disagree on it if two put it in opposite orders, each by more than any stated margin, and it's otherwise too close to tell if one is within that margin. Signs are counted likewise. A percentage is null where the mean size is within the margin. Agreement between methods doesn't show that they're right.", "quantities": [{"quantity": "O 1s binding energy from the Fermi level, in eV", "methods_and_checks": ["Plane-wave PAW DFT in VASP 6.6.1, as the difference of total energies with and without a core hole, corrected on a surface for the hole's periodic images. Each functional takes the same structure, which r²SCAN+rVV10 in our DFT code relaxed, mostly from a learned potential's proposal. Each element's binding energies are tied to one measured line, so the functionals' agreement on their size shows little, and it's their changes between members that test them. The runs have a frozen core, and on our test molecules r²SCAN's 2p shifts of Al, Si, P and S were on average 6 to 7% larger than all-electron PySCF's, by up to 0.6 eV, and some metals' were off by as large a share or more. A small shift whose initial- and final-state parts nearly cancel can be off by a larger one. A member with unlike atoms of an element gives the sort that its note names. Unless the quantity names an element, that atom can be of another element from one member to the next, as the one that binds comes first. Outside metals each face has its own zero, its vacuum level, so a change of binding energy between faces includes that of their potentials, and spectra wouldn't show it as it stands. Members can differ in their site and coverage, and their own records have the known errors."], "members": [{"member": "H2O", "note": "1s of O in H2O, bonded to 2 H, and to Al of the surface; its sort is unchecked against measurements", "r²SCAN": 534.29, "RPBE": 534.11, "PBEsol": 534.13}, {"member": "O3", "note": "1s of O in O3, bonded to 2 O, and to Al of the surface; its sort is unchecked against measurements", "r²SCAN": 533.46, "RPBE": 533.35, "PBEsol": 533.5}, {"member": "N2O", "note": "1s of O in N2O, bonded to N, and to Al of the surface; its sort is unchecked against measurements", "r²SCAN": 531.09, "RPBE": 531.13, "PBEsol": 531.31}, {"member": "CO2", "note": "1s of O in CO2, bonded to C, and to Al of the surface; its sort is unchecked against measurements", "r²SCAN": 531.11, "RPBE": 531.08, "PBEsol": 531.25}], "agreement": {"margin": 0.1, "all methods": {"on_each_member's_sign": {"agree": 4, "disagree": 0}, "on_each_pair's_order": {"agree": 5, "disagree": 0, "too_close_to_tell": 1}}, "RPBE against r²SCAN": {"on_each_member's_sign": {"agree": 4, "disagree": 0}, "on_each_pair's_order": {"agree": 5, "disagree": 0, "too_close_to_tell": 1}, "mean_difference": -0.07, "mean_absolute_difference_as_percent_of_the_mean_size": 0.0, "mean_absolute_difference_in_changes_between_members_as_percent_of_their_mean_size": 6.2}, "PBEsol against r²SCAN": {"on_each_member's_sign": {"agree": 4, "disagree": 0}, "on_each_pair's_order": {"agree": 5, "disagree": 0, "too_close_to_tell": 1}, "mean_difference": 0.06, "mean_absolute_difference_as_percent_of_the_mean_size": 0.0, "mean_absolute_difference_in_changes_between_members_as_percent_of_their_mean_size": 10.4}}}, {"quantity": "shift of the named atom's line from the free molecule's, in eV", "methods_and_checks": ["Plane-wave PAW DFT in VASP 6.6.1, as the difference of total energies with and without a core hole, corrected on a surface for the hole's periodic images. Each functional takes the same structure, which r²SCAN+rVV10 in our DFT code relaxed, mostly from a learned potential's proposal. Each element's binding energies are tied to one measured line, so the functionals' agreement on their size shows little, and it's their changes between members that test them. The runs have a frozen core, and on our test molecules r²SCAN's 2p shifts of Al, Si, P and S were on average 6 to 7% larger than all-electron PySCF's, by up to 0.6 eV, and some metals' were off by as large a share or more. A small shift whose initial- and final-state parts nearly cancel can be off by a larger one. A member with unlike atoms of an element gives the sort that its note names. Unless the quantity names an element, that atom can be of another element from one member to the next, as the one that binds comes first. Outside metals each face has its own zero, its vacuum level, so a change of binding energy between faces includes that of their potentials, and spectra wouldn't show it as it stands. Members can differ in their site and coverage, and their own records have the known errors."], "members": [{"member": "H2O", "note": "1s of O in H2O, bonded to 2 H, and to Al of the surface; counted from free H2O's O bonded to 2 H; its sort is unchecked against measurements", "r²SCAN": -1.54, "RPBE": -1.82, "PBEsol": -1.67}, {"member": "O3", "note": "1s of O in O3, bonded to 2 O, and to Al of the surface; counted from free O3's O bonded to 2 O; its sort is unchecked against measurements", "r²SCAN": -9.76, "RPBE": -9.71, "PBEsol": -9.65}, {"member": "N2O", "note": "1s of O in N2O, bonded to N, and to Al of the surface; counted from free N2O's O bonded to N; its sort is unchecked against measurements", "r²SCAN": -6.64, "RPBE": -6.55, "PBEsol": -6.42}, {"member": "CO2", "note": "1s of O in CO2, bonded to C, and to Al of the surface; counted from free CO2's O bonded to C; its sort is unchecked against measurements", "r²SCAN": -6.27, "RPBE": -6.21, "PBEsol": -6.07}], "agreement": {"margin": 0.1, "all methods": {"on_each_member's_sign": {"agree": 4, "disagree": 0}, "on_each_pair's_order": {"agree": 6, "disagree": 0}}, "RPBE against r²SCAN": {"on_each_member's_sign": {"agree": 4, "disagree": 0}, "on_each_pair's_order": {"agree": 6, "disagree": 0}, "mean_difference": -0.02, "mean_absolute_difference_as_percent_of_the_mean_size": 2.0, "mean_absolute_difference_in_changes_between_members_as_percent_of_their_mean_size": 4.5}, "PBEsol against r²SCAN": {"on_each_member's_sign": {"agree": 4, "disagree": 0}, "on_each_pair's_order": {"agree": 6, "disagree": 0}, "mean_difference": 0.1, "mean_absolute_difference_as_percent_of_the_mean_size": 2.7, "mean_absolute_difference_in_changes_between_members_as_percent_of_their_mean_size": 4.6}}}, {"quantity": "shift from the substrate's own line, of a surface atom that the species has changed, in eV", "methods_and_checks": ["Plane-wave PAW DFT in VASP 6.6.1, as the difference of total energies with and without a core hole, corrected on a surface for the hole's periodic images. Each functional takes the same structure, which r²SCAN+rVV10 in our DFT code relaxed, mostly from a learned potential's proposal. Each element's binding energies are tied to one measured line, so the functionals' agreement on their size shows little, and it's their changes between members that test them. The runs have a frozen core, and on our test molecules r²SCAN's 2p shifts of Al, Si, P and S were on average 6 to 7% larger than all-electron PySCF's, by up to 0.6 eV, and some metals' were off by as large a share or more. A small shift whose initial- and final-state parts nearly cancel can be off by a larger one. A member with unlike atoms of an element gives the sort that its note names. Unless the quantity names an element, that atom can be of another element from one member to the next, as the one that binds comes first. Outside metals each face has its own zero, its vacuum level, so a change of binding energy between faces includes that of their potentials, and spectra wouldn't show it as it stands. Members can differ in their site and coverage, and their own records have the known errors."], "members": [{"member": "H2O", "note": "2p3/2 of surface Al bonded to 9 Al, and to O of the species; its sort is unchecked against measurements", "r²SCAN": 0.52, "RPBE": 0.52, "PBEsol": 0.51}, {"member": "O3", "note": "2p3/2 of surface Al bonded to 9 Al, and to O of the species; its sort is unchecked against measurements", "r²SCAN": 0.17, "RPBE": 0.19, "PBEsol": 0.18}, {"member": "N2O", "note": "2p3/2 of surface Al bonded to 5 Al, and to O and N of the species; its sort is unchecked against measurements", "r²SCAN": 0.51, "RPBE": 0.51, "PBEsol": 0.48}, {"member": "CO2", "note": "2p3/2 of surface Al bonded to 7 Al, and to O of the species; its sort is unchecked against measurements", "r²SCAN": 0.42, "RPBE": 0.43, "PBEsol": 0.42}], "agreement": {"margin": 0.1, "all methods": {"on_each_member's_sign": {"agree": 4, "disagree": 0}, "on_each_pair's_order": {"agree": 3, "disagree": 0, "too_close_to_tell": 3}}, "RPBE against r²SCAN": {"on_each_member's_sign": {"agree": 4, "disagree": 0}, "on_each_pair's_order": {"agree": 3, "disagree": 0, "too_close_to_tell": 3}, "mean_difference": 0.0075, "mean_absolute_difference_as_percent_of_the_mean_size": 1.9, "mean_absolute_difference_in_changes_between_members_as_percent_of_their_mean_size": 6.1}, "PBEsol against r²SCAN": {"on_each_member's_sign": {"agree": 4, "disagree": 0}, "on_each_pair's_order": {"agree": 3, "disagree": 0, "too_close_to_tell": 3}, "mean_difference": -0.0075, "mean_absolute_difference_as_percent_of_the_mean_size": 3.1, "mean_absolute_difference_in_changes_between_members_as_percent_of_their_mean_size": 11.4}}}]}